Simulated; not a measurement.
{"formula": "Ca2TiIrO6", "space_group": "P2_1/c", "property": "plasma frequency and Fermi velocity", "method": {"name": "r²SCAN", "program": "The DFT code and BoltzTraP2 26.3.1", "known_error": "In our tests on 28 metals, its plasma frequencies missed the measured ones by 13% in the median and were mostly too high, most of all in the magnets Fe and FeSn, at 1.7 and 2.6 times the measured."}, "notes": ["BoltzTraP2 interpolated the bands from 683 irreducible k-points. The sums over the Fermi surface are at 300 K, without spin–orbit coupling. The plasma frequency is Drude's, unscreened. All electrons are taken to have one mean free path λ, which isn't calculated. Correlations that make electrons heavier are left out.", "These are the figures of the magnetic order that is given, and can change much with that order.", "The remaining notes are on the crystal's structure and ground state.", "Without a U, r²SCAN can turn an insulating oxide or halide with moments into a metal.", "The magnetic orders were compared without spin–orbit coupling, which is strong on Ir, and can change which is lowest.", "r²SCAN can give a metal moments that are too large, or that the real one lacks, and can choose the wrong order."], "structure": {"cell": {"a": 5.37, "b": 5.498, "c": 9.342, "beta": 124.99}, "sites": [["Ca", "4e", 0.2616, 0.0495, 0.7503], ["Ti", "2a", 0, 0, 0], ["Ir", "2d", 0.5, 0, 0.5], ["O", "4e", 0.1644, 0.0215, 0.2472], ["O", "4e", 0.2456, 0.7104, 0.0442], ["O", "4e", 0.3359, 0.2038, 0.0424]], "relaxed_in": "r²SCAN", "starting_structure": "a calculated one from the Materials Project"}, "values": {"plasma_frequency_eV": 1.66, "rms_fermi_velocity_1e5_m_per_s": 1.77, "resistivity_times_mean_free_path_1e-16_ohm_m2": 33.7, "lowest_plasma_frequency_eV": 1.55, "highest_plasma_frequency_eV": 1.79, "resistivity_times_mean_free_path_along_best_axis_1e-16_ohm_m2": 29.8, "resistivity_times_mean_free_path_along_worst_axis_1e-16_ohm_m2": 37.5, "spin_polarisation_of_current_percent": -100}, "ground_state": {"method": "r²SCAN", "program": "dft", "energy_above_hull_meV_per_atom": 23, "magnetic_order": "ferromagnetic"}, "notes_on_the_results": {"notes": ["The plasma frequency is 1.79 eV along b, 1.65 at 14° from [10−1] and 1.55 at 22° from [101], with a root mean square of 1.66.", "The resistivity times λ is 29.8 × 10⁻¹⁶ Ω m² along b, 34.6 at 10° from [10−1] and 37.5 at 26° from [101], with a harmonic mean of 33.7.", "The mean plasma frequency is 0.01 eV for the majority spin and 1.66 eV for the minority spin, which add in squares. In these sums the two spins have 0.00 and 0.38 states per eV and atom. With one relaxation time, the current's spin polarisation is 100%, in favour of the minority spin.", "The remaining notes are on the crystal's structure and ground state.", "Spin–orbit coupling takes the ground state's largest spin moment from 0.44 to 0.19 μB."]}, "run_times": {"this_property": ["r²SCAN single point with band energies, 6 runs (20 atoms, 480 k-points, spin-polarised): from 70 s (bands at 102 k-points) to 1.7 min (bands at 320 k-points) on 16 vCPUs (AMD EPYC), summing to 9.1 min.", "BoltzTraP2, band interpolation and Boltzmann transport, 3 runs (20 atoms, 10 bands): from 4 s (102 irreducible k-points) to 6 s (683 irreducible k-points) on 4 vCPUs (AMD EPYC), summing to 14 s.", "Together these used 2.4 vCPU-hours."]}}